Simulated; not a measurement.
{"molecule": "WCl4Br", "what": "How bromotetrachlorotungsten ionises, takes up an electron and breaks into ions, in the gas", "formula": "BrCl4W", "about": "Each species is calculated as one molecule in vacuum, in its lowest form found. Molecules are chosen to fill series, and some have never been made.", "series": ["The ions of MCl4Br, in the gas", "The ions of WCl4X, in the gas", "The ions of WClₙBr, in the gas", "The ions of WCl₅₋ₙBrₙ, in the gas", "Ions by the loss of Cl from MCl4Br, in the gas", "Ions by the loss of Cl from WCl4X, in the gas", "Ions by the loss of Cl from WClₙBr, in the gas", "Ions by the loss of Cl from WCl₅₋ₙBrₙ, in the gas", "Ions by the loss of Br from MCl4Br, in the gas", "Ions by the loss of X from WCl4X, in the gas", "Ions by the loss of Br from WClₙBr, in the gas", "Ions by the loss of Br from WCl₅₋ₙBrₙ, in the gas"], "method": {"program": "PySCF 2.15.1, with density fitting. Our own code converges most of its orbitals, by direct minimisation, moves the atoms, and does some of its sums in a faster order.", "structures": "Relaxed in ωB97X-D3(BJ) and def2-TZVP (def2-SVP on C and H past 12 atoms), with core potentials beyond Kr, and with diffuse s and p functions for an anion. Differences of its forces gave the harmonic vibrations. Hirshfeld's charges and spins rest on spherical, spin-restricted Hartree–Fock atoms in their ground configurations, with fractional fillings.", "search": "A neutral's shapes, conformers and spins were searched with the learned potential OrbMol-v2, and then with DFT. Each ion was relaxed in its likely spins, first in def2-SVP, from the neutral's structure, from forms that the potential proposed and, with up to 8 atoms, from stretched and bent ones. It's the lowest form that any start reached, even if its bonds changed. Other isomers weren't searched for, and may lie lower.", "energies": "Differences of single points on those structures, with all electrons and scalar relativity (X2C), in x2c-TZVPPall with diffuse s, p and d functions (on H, x2c-TZVPall with a diffuse s). Each electronic state is the lowest found in ωB97X-D3(BJ), and the other methods start from it. Open shells are unrestricted, and so is a singlet where that was found to lower it. The main method is ωB97M-V, whose VV10 term is added after convergence, and B2GP-PLYP is a double hybrid. Each species has the spin that is lowest in ωB97M-V, unless all three other functionals put another lower. PBE0, and r²SCAN more so, tend to spread a hole or an extra electron too widely, which makes such ions too stable. An anion counts only if it holds its electron, in ωB97M-V and at its own structure, since the energy of one that doesn't depends on the basis.", "CCSD(T)": "On BHandHLYP's determinant of the same state, in x2c-QZVPPall with diffuse s to f functions (on H, x2c-TZVPPall with diffuse s and p). The empty orbitals are cut to the natural ones with fillings over about 10⁻⁴, and MP2 adds the rest. The valence is correlated, with the outer core of groups 1 to 12 and the filled d shell of groups 13 and 14. It isn't extrapolated to a complete basis.", "shared_terms": "Every method's value includes the same spin–orbit shift, from two-component X2C with Boettger's screening, in a split-valence basis, with 30% exact and 70% non-collinear Slater exchange, whose spin part is scaled where a transition metal's spin would otherwise change. In tests that scaling itself lowered a state by up to 0.14 eV (2% of an ionisation energy), and which states had it isn't recorded. The shift can also miss much of a degenerate level's lowering, which matters most in small radicals of heavy metals. Adiabatic values and thresholds are for 0 K, with the same unscaled zero-point energies. Vertical ones have none. An affinity is positive where the anion lies below the neutral.", "neutrals_whose_search_was_refined_in_PBE0-D3(BJ)_in_dft": ["WCl4"]}, "checks_against_measurements": ["On 24 measured vertical ionisation energies of transition metals' compounds (d⁰ and d¹⁰ halides and oxides, metallocenes and two carbonyls), ωB97M-V is off by a mean of 0.22 eV (2.3%), which passes the limit of 5% that was set beforehand, as do its trends. It had no case like this one, so this counts as unchecked.", "On 23 measured adiabatic ionisation energies of transition metals' compounds (small oxides, carbonyls, Cp compounds and three monofluorides), ωB97M-V is off by a mean of 0.22 eV (2.9%), which passes the limit of 5% that was set beforehand, as do its trends. It had no case like this one, so this counts as unchecked.", "On 36 measured adiabatic electron affinities of transition metals' compounds (mostly oxides and carbonyls, with only two halides), ωB97M-V is off by a mean of 0.20 eV (9.8%), which passes the limit of 12% that was set beforehand, as do its trends. It had no case like this one, so this counts as unchecked.", "On 14 measured vertical detachment energies (two thirds of them of metal halides' closed-shell anions), ωB97M-V is off by a mean of 0.13 eV (2.7%), but that is too few to judge. It gave no value for 1 more. Its mean signed error is -2.0%, and its largest is 0.22 eV. Its differences between related molecules are 17% off, and 5 of the 5 that are clearly not zero have the right sign. The other methods' mean errors are PBE0-D3(BJ) 11.1% on 14, r²SCAN-D4 15.0% on 14, B2GP-PLYP-D3(BJ) 5.4% on 14, CCSD(T) 1.2% on 14.", "On 16 measured thresholds of dissociative ionisation (of halomethanes, three hydrides and three carbonyls), ωB97M-V is off by a mean of 0.25 eV (2.1%), which passes the limit of 3% that was set beforehand, as do its trends. It had no case like this one, so this counts as unchecked.", "Vertical affinities and the other thresholds have no check of their own."], "check_of_the_search": "120 of these molecules, of up to 25 atoms, were drawn at random and calculated again from other starts, with twice the search. Of 63 main-group ones, 59 kept their ionisation energies and adiabatic affinity within 0.05 eV (about 0.5% of an ionisation energy), and in 1 a value changed by over 0.2 eV or only one search found the ion. Of 57 with a transition metal, 54 kept their ionisation energies and adiabatic affinity within 0.05 eV (about 0.5% of an ionisation energy), and in none a value changed by over 0.2 eV or only one search found the ion.", "check_in_a_second_code": "Psi4 1.11 repeated ωB97M-V's single points for 56 small molecules drawn at random, from its own first guess and with no search for the electronic state. Of 99 adiabatic ionisation energies and affinities, 88 agree within 0.02 eV (about 0.2% of an ionisation energy, or 1% of an affinity), and 9 differ by over 0.1 eV. In 8 of those Psi4's total energies are the higher, as they would be if it stopped in a higher state. The median difference is 0.3 meV. ", "doubts": ["Some of these results are doubtful; see the notes after them."], "ionisation": {"vertical_ionisation_energy": {"eV": {"ωB97M-V": 8.89, "PBE0-D3(BJ)": 8.58, "r²SCAN-D4": 8.31, "B2GP-PLYP-D3(BJ)": 8.35, "CCSD(T)": 8.58}, "agreement": "They agree on its sign, and span 0.58 eV (7% of ωB97M-V's).", "of_which_eV": {"spin–orbit": 0.11}}, "adiabatic_ionisation_energy": {"eV": {"ωB97M-V": 8.75, "PBE0-D3(BJ)": 8.46, "r²SCAN-D4": 8.25, "B2GP-PLYP-D3(BJ)": 8.3, "CCSD(T)": 8.53}, "agreement": "They agree on its sign, and span 0.50 eV (6% of ωB97M-V's).", "of_which_eV": {"zero-point": 0.02, "spin–orbit": 0.09}}, "the_ion's_relaxation_from_the_neutral's_structure_in_ωB97M-V_eV": -0.15, "the_orbital_that_is_emptied_in_ωB97M-V": {"percent_on": {"W 5d": 62, "Cl 3p": 26, "Br 4p": 9}, "rms_radius_Å": 1.8, "without_that_electron_it_is_a": "singlet"}}, "attachment": {"vertical_electron_affinity": {"eV": {"ωB97M-V": 3.31, "PBE0-D3(BJ)": 3.08, "r²SCAN-D4": 2.87, "B2GP-PLYP-D3(BJ)": 3.0, "CCSD(T)": 3.17}, "agreement": "They agree on its sign, and span 0.44 eV (13% of ωB97M-V's).", "of_which_eV": {"spin–orbit": -0.04}}, "adiabatic_electron_affinity": {"eV": {"ωB97M-V": 3.63, "PBE0-D3(BJ)": 3.35, "r²SCAN-D4": 3.17, "B2GP-PLYP-D3(BJ)": 3.29, "CCSD(T)": 3.5}, "agreement": "They agree on its sign, and span 0.46 eV (13% of ωB97M-V's).", "of_which_eV": {"zero-point": 0.02, "spin–orbit": -0.06}}, "anion's_vertical_detachment_energy": {"eV": {"ωB97M-V": 3.84, "PBE0-D3(BJ)": 3.55, "r²SCAN-D4": 3.31, "B2GP-PLYP-D3(BJ)": 3.46, "CCSD(T)": 3.64}, "agreement": "They agree on its sign, and span 0.53 eV (14% of ωB97M-V's).", "of_which_eV": {"spin–orbit": -0.09}}, "the_ion's_relaxation_from_the_neutral's_structure_in_ωB97M-V_eV": -0.33, "the_extra_electron's_orbital_in_the_relaxed_anion_in_ωB97M-V": {"percent_on": {"W 5d": 66, "Cl 3p": 20, "Br 4p": 10}, "rms_radius_Å": 1.8, "without_that_electron_it_is_a": "doublet"}}, "breaking": {"a_threshold_is": "The least energy that an electron has to bring, for two parts at rest in their lowest forms. An ion can appear later than that, since no barrier or rate of breaking is calculated, and attachment happens only at the molecule's resonances, which aren't calculated either. A negative threshold means that the step gives out energy. To break a bond into neutrals or an ion pair, an electron usually has to excite the molecule first, which can take several eV more than the energy given. Only the breaks that are listed were calculated, and another, such as one within a ligand or the loss of H2 or HX, may need less.", "breaks": [{"parts": [{"species": "WCl3Br", "name": "bromotrichlorotungsten", "spins": {"WCl3Br": "triplet", "WCl3Br⁺": "doublet", "WCl3Br⁻": "quartet"}, "in_ωB97M-V_eV": {"adiabatic ionisation energy": 8.18, "adiabatic electron affinity": 2.34}}, {"species": "Cl", "name": "chlorine atom", "spins": {"Cl": "doublet", "Cl⁺": "triplet", "Cl⁻": "singlet"}, "in_ωB97M-V_eV": {"adiabatic ionisation energy": 12.99, "adiabatic electron affinity": 3.59}}], "thresholds": [{"bond dissociation energy at 0 K": "WCl4Br → WCl3Br + Cl", "eV": {"ωB97M-V": 2.63, "PBE0-D3(BJ)": 2.77, "r²SCAN-D4": 2.9, "B2GP-PLYP-D3(BJ)": 2.87, "CCSD(T)": 2.71}, "agreement": "They agree on its sign, and span 0.27 eV (10% of ωB97M-V's).", "of_which_eV": {"zero-point": -0.05, "spin–orbit": 0.01}}, {"dissociative ionisation": "e⁻ + WCl4Br → WCl3Br⁺ + Cl + 2 e⁻", "eV": {"ωB97M-V": 10.81, "PBE0-D3(BJ)": 10.77, "r²SCAN-D4": 10.78, "B2GP-PLYP-D3(BJ)": 10.75, "CCSD(T)": 10.76}, "agreement": "They agree on its sign, and span 0.06 eV (1% of ωB97M-V's).", "of_which_eV": {"zero-point": -0.03, "spin–orbit": 0.01}, "dissociation_energy_of_WCl4Br⁺_into_these_in_ωB97M-V_eV": 2.06}, {"dissociative ionisation": "e⁻ + WCl4Br → WCl3Br + Cl⁺ + 2 e⁻", "eV": {"ωB97M-V": 15.61, "PBE0-D3(BJ)": 15.74, "r²SCAN-D4": 15.93, "B2GP-PLYP-D3(BJ)": 15.76, "CCSD(T)": 15.61}, "agreement": "They agree on its sign, and span 0.32 eV (2% of ωB97M-V's).", "of_which_eV": {"zero-point": -0.05, "spin–orbit": 0.03}, "dissociation_energy_of_WCl4Br⁺_into_these_in_ωB97M-V_eV": 6.86}, {"dissociative attachment": "e⁻ + WCl4Br → WCl3Br⁻ + Cl", "eV": {"ωB97M-V": 0.28, "PBE0-D3(BJ)": 0.61, "r²SCAN-D4": 0.91, "B2GP-PLYP-D3(BJ)": 0.75, "CCSD(T)": 0.42}, "agreement": "They agree on its sign, and span 0.63 eV (225% of ωB97M-V's).", "of_which_eV": {"zero-point": -0.07, "spin–orbit": 0.01}, "dissociation_energy_of_WCl4Br⁻_into_these_in_ωB97M-V_eV": 3.91}, {"dissociative attachment": "e⁻ + WCl4Br → WCl3Br + Cl⁻", "eV": {"ωB97M-V": -0.96, "PBE0-D3(BJ)": -0.75, "r²SCAN-D4": -0.67, "B2GP-PLYP-D3(BJ)": -0.64, "CCSD(T)": -0.81}, "agreement": "They agree on its sign, and span 0.32 eV (33% of ωB97M-V's).", "of_which_eV": {"zero-point": -0.05, "spin–orbit": 0.05}, "dissociation_energy_of_WCl4Br⁻_into_these_in_ωB97M-V_eV": 2.67}, {"ion pair": "e⁻ + WCl4Br → WCl3Br⁺ + Cl⁻ + e⁻", "eV": {"ωB97M-V": 7.22, "PBE0-D3(BJ)": 7.25, "r²SCAN-D4": 7.21, "B2GP-PLYP-D3(BJ)": 7.24, "CCSD(T)": 7.23}, "agreement": "They agree on its sign, and span 0.04 eV (1% of ωB97M-V's).", "of_which_eV": {"zero-point": -0.03, "spin–orbit": 0.05}}]}, {"parts": [{"species": "WCl4", "name": "tungsten tetrachloride", "spins": {"WCl4": "triplet", "WCl4⁺": "doublet", "WCl4⁻": "quartet"}, "in_ωB97M-V_eV": {"adiabatic ionisation energy": 8.25, "adiabatic electron affinity": 2.3}}, {"species": "Br", "name": "bromine atom", "spins": {"Br": "doublet", "Br⁺": "triplet", "Br⁻": "singlet"}, "in_ωB97M-V_eV": {"adiabatic ionisation energy": 11.71, "adiabatic electron affinity": 3.23}}], "thresholds": [{"bond dissociation energy at 0 K": "WCl4Br → WCl4 + Br", "eV": {"ωB97M-V": 1.93, "PBE0-D3(BJ)": 2.18, "r²SCAN-D4": 2.32, "B2GP-PLYP-D3(BJ)": 2.33, "CCSD(T)": 2.11}, "agreement": "They agree on its sign, and span 0.40 eV (21% of ωB97M-V's).", "of_which_eV": {"zero-point": -0.04, "spin–orbit": -0.09}}, {"dissociative ionisation": "e⁻ + WCl4Br → WCl4⁺ + Br + 2 e⁻", "eV": {"ωB97M-V": 10.18, "PBE0-D3(BJ)": 10.27, "r²SCAN-D4": 10.27, "B2GP-PLYP-D3(BJ)": 10.31, "CCSD(T)": 10.24}, "agreement": "They agree on its sign, and span 0.13 eV (1% of ωB97M-V's).", "of_which_eV": {"zero-point": -0.02, "spin–orbit": -0.08}, "dissociation_energy_of_WCl4Br⁺_into_these_in_ωB97M-V_eV": 1.43}, {"dissociative ionisation": "e⁻ + WCl4Br → WCl4 + Br⁺ + 2 e⁻", "eV": {"ωB97M-V": 13.64, "PBE0-D3(BJ)": 13.93, "r²SCAN-D4": 14.13, "B2GP-PLYP-D3(BJ)": 14.0, "CCSD(T)": 13.78}, "agreement": "They agree on its sign, and span 0.49 eV (4% of ωB97M-V's).", "of_which_eV": {"zero-point": -0.04, "spin–orbit": -0.15}, "dissociation_energy_of_WCl4Br⁺_into_these_in_ωB97M-V_eV": 4.89}, {"dissociative attachment": "e⁻ + WCl4Br → WCl4⁻ + Br", "eV": {"ωB97M-V": -0.37, "PBE0-D3(BJ)": 0.05, "r²SCAN-D4": 0.35, "B2GP-PLYP-D3(BJ)": 0.23, "CCSD(T)": -0.15}, "agreement": "They disagree on its sign, and span 0.72 eV (195% of ωB97M-V's).", "of_which_eV": {"zero-point": -0.06, "spin–orbit": -0.09}, "dissociation_energy_of_WCl4Br⁻_into_these_in_ωB97M-V_eV": 3.26}, {"dissociative attachment": "e⁻ + WCl4Br → WCl4 + Br⁻", "eV": {"ωB97M-V": -1.3, "PBE0-D3(BJ)": -1.08, "r²SCAN-D4": -1.01, "B2GP-PLYP-D3(BJ)": -0.91, "CCSD(T)": -1.15}, "agreement": "They agree on its sign, and span 0.39 eV (30% of ωB97M-V's).", "of_which_eV": {"zero-point": -0.04, "spin–orbit": 0.06}, "dissociation_energy_of_WCl4Br⁻_into_these_in_ωB97M-V_eV": 2.33}, {"ion pair": "e⁻ + WCl4Br → WCl4⁺ + Br⁻ + e⁻", "eV": {"ωB97M-V": 6.95, "PBE0-D3(BJ)": 7.01, "r²SCAN-D4": 6.95, "B2GP-PLYP-D3(BJ)": 7.07, "CCSD(T)": 6.98}, "agreement": "They agree on its sign, and span 0.12 eV (2% of ωB97M-V's).", "of_which_eV": {"zero-point": -0.02, "spin–orbit": 0.07}}]}], "notes": ["In ωB97M-V the lowest dissociative ionisation here is e⁻ + WCl4Br → WCl4⁺ + Br + 2 e⁻, at 10.18 eV. It's the lowest in the other methods too.", "In ωB97M-V the lowest dissociative attachment here is e⁻ + WCl4Br → WCl4 + Br⁻, at -1.30 eV. It's the lowest in the other methods too."]}, "structures": [{"species": "WCl4Br", "spin": "doublet", "⟨S²⟩_in_ωB97M-V": 0.76, "starts_relaxed": {"by the learned potential": 16, "by DFT": 7}, "in_ωB97X-D3(BJ)": {"parts": [{"part": "W", "count": 1, "Hirshfeld_charge_e": 0.49, "Hirshfeld_spin": 0.76}, {"part": "Cl", "count": 2, "distances_Å": {"W–Cl": 2.227}, "Hirshfeld_charge_e": -0.05, "Hirshfeld_spin": 0.01}, {"part": "Cl", "count": 2, "distances_Å": {"W–Cl": 2.298}, "Hirshfeld_charge_e": -0.17, "Hirshfeld_spin": 0.08}, {"part": "Br", "count": 1, "distances_Å": {"W–Br": 2.376}, "Hirshfeld_charge_e": -0.05, "Hirshfeld_spin": 0.06}], "angles_degrees": {"Br–W–Cl": [89, 90, 117], "Cl–W–Cl": [90, 126, 179]}, "zero_point_energy_eV": 0.171, "harmonic_wavenumbers_cm⁻¹": "55 83 91 131 152 176 188 292 361 381 421 434", "atoms_Å": "W 0.000 0.000 0.000; Cl 0.346 1.571 -1.541; Cl 2.242 -0.504 0.005; Cl -2.238 0.520 0.033; Cl -0.490 -2.134 -0.405; Br 0.162 0.657 2.278"}}, {"species": "WCl4Br⁺", "spin": "singlet", "spins_relaxed": ["singlet", "triplet"], "starts_relaxed": {"by the learned potential": 42, "by DFT": 12}, "in_ωB97X-D3(BJ)": {"parts": [{"part": "W", "count": 1, "Hirshfeld_charge_e": 0.63}, {"part": "Cl", "count": 2, "distances_Å": {"W–Cl": 2.2}, "Hirshfeld_charge_e": 0.07}, {"part": "Cl", "count": 2, "distances_Å": {"W–Cl": 2.233}, "Hirshfeld_charge_e": 0.03}, {"part": "Br", "count": 1, "distances_Å": {"W–Br": 2.322}, "Hirshfeld_charge_e": 0.17}], "angles_degrees": {"Br–W–Cl": [92, 118], "Cl–W–Cl": [89, 125, 175]}, "zero_point_energy_eV": 0.189, "harmonic_wavenumbers_cm⁻¹": "41 64 141 148 153 203 228 314 393 436 460 467", "atoms_Å": "W 0.000 0.000 0.000; Cl 1.622 0.450 -1.417; Cl -0.197 -2.020 -0.932; Cl 0.277 -0.971 1.955; Cl 0.363 1.975 0.977; Br -2.161 0.595 -0.610"}}, {"species": "WCl4Br⁻", "spin": "triplet", "⟨S²⟩_in_ωB97M-V": 2.01, "spins_relaxed": ["singlet", "triplet"], "electronic_energies_of_other_low_spins_over_this_one_eV": {"singlet": {"ωB97M-V": 0.34, "PBE0-D3(BJ)": 0.34, "r²SCAN-D4": 0.33, "B2GP-PLYP-D3(BJ)": 0.34, "note": "This is a mixture of spins (⟨S²⟩ is 1.00 in ωB97M-V), so the pure singlet's gap may differ much. It's probably about twice as large."}}, "starts_relaxed": {"by the learned potential": 42, "by DFT": 19}, "in_ωB97X-D3(BJ)": {"parts": [{"part": "W", "count": 1, "Hirshfeld_charge_e": 0.33, "Hirshfeld_spin": 1.57}, {"part": "Cl", "count": 3, "distances_Å": {"W–Cl": 2.28}, "Hirshfeld_charge_e": -0.2, "Hirshfeld_spin": 0.06}, {"part": "Cl", "count": 1, "distances_Å": {"W–Cl": 2.387}, "Hirshfeld_charge_e": -0.35, "Hirshfeld_spin": 0.12}, {"part": "Br", "count": 1, "distances_Å": {"W–Br": 2.536}, "Hirshfeld_charge_e": -0.36, "Hirshfeld_spin": 0.12}], "angles_degrees": {"Br–W–Cl": [90, 180], "Cl–W–Cl": [90, 120]}, "zero_point_energy_eV": 0.156, "harmonic_wavenumbers_cm⁻¹": "72 74 120 120 140 142 145 214 313 382 394 394", "atoms_Å": "W 0.000 0.000 0.000; Cl 0.432 1.670 -1.491; Cl 1.702 -1.309 0.765; Cl -2.133 -0.360 0.721; Cl -0.353 -1.522 -1.805; Br 0.378 1.611 1.922"}}], "notes_on_the_results": {"doubts": ["CCSD(T) is unsure, since its triples move it by 0.62 eV for e⁻ + WCl4Br → WCl3Br⁻ + Cl (and over 0.6 eV for 1 more threshold)."]}, "run_times": ["search over shapes, conformers and spins, with the learned potential OrbMol-v2, 2 runs (5 to 6 atoms): 10 to 15 s each on 4 vCPUs (AMD EPYC).", "ωB97X-D3(BJ) relaxations of a neutral species, with its vibrations, and its single points in four functionals and with spin–orbit coupling, and its ions at that structure, its Hartree–Fock orbitals and its dipole in small fields, in PySCF, 3 runs (5 to 6 atoms): 1,146 to 2,847 s each on 8 vCPUs (AMD EPYC, Intel Xeon).", "CCSD(T) in a quadruple-zeta basis, in PySCF, 6 runs (6 atoms): 586 to 6,142 s each on 32 vCPUs (AMD EPYC, Intel Xeon).", "search over the ions' shapes, conformers and spins, with the learned potential OrbMol-v2, 3 runs (5 to 6 atoms): 22 to 31 s each on 4 vCPUs (AMD EPYC).", "ωB97X-D3(BJ) relaxations of a cation, with its vibrations, and its single points in four functionals and with spin–orbit coupling, in PySCF, 3 runs (5 to 6 atoms): 579 to 1,853 s each on 8 vCPUs (AMD EPYC).", "ωB97X-D3(BJ) relaxations of an anion, with its vibrations, and its single points in four functionals and with spin–orbit coupling, in PySCF, 3 runs (5 to 6 atoms): 1,627 to 3,119 s each on 8 vCPUs (AMD EPYC).", "CCSD(T) in a quadruple-zeta basis, in PySCF, 12 runs (5 atoms): 1,729 to 6,142 s each on 16 vCPUs (AMD EPYC, Intel Xeon).", "ωB97X-D3(BJ) relaxations of a neutral species, with its vibrations, and its single points in four functionals and with spin–orbit coupling, and its ions at that structure, its Hartree–Fock orbitals and its dipole in small fields, in PySCF, 2 runs (1 atoms): 18 to 20 s each on 4 vCPUs (AMD EPYC).", "CCSD(T) in a quadruple-zeta basis, in PySCF, 6 runs (1 atoms): 6 to 16 s each on 4 vCPUs (AMD EPYC).", "ωB97X-D3(BJ) relaxations of a cation, with its vibrations, and its single points in four functionals and with spin–orbit coupling, in PySCF, 2 runs (1 atoms): 14 to 17 s each on 4 vCPUs (AMD EPYC).", "ωB97X-D3(BJ) relaxations of an anion, with its vibrations, and its single points in four functionals and with spin–orbit coupling, in PySCF, 2 runs (1 atoms): 13 to 22 s each on 4 vCPUs (AMD EPYC)."]}